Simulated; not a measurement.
{"formula": "Sr2RuSbO6", "space_group": "P2_1/c", "property": "relaxed structure and formation energy", "method": {"name": "r²SCAN", "program": "dft", "known_error": "On oxides and halides in our tests, it missed measured formation enthalpies by 0.07 eV per atom and volumes by 1% on average. Its competing phases and elements may have used any of our builds. Put on one zero, their energies agreed within 0.13 meV per atom in nine of ten, but about one magnetic run in fifty ended in another state."}, "notes": ["A learned potential took the relaxation's first steps, and DFT finished it. No distortion of lower symmetry was looked for, except any that an order of spins or orbitals brings, so the crystal may be unstable against one.", "The values with spin–orbit coupling rest on a further run, with no atom moved and the spins started along c. All the others leave it out.", "The hull is built from a list of measured and predicted phases of these elements, in the same method. Most of those were relaxed by a learned potential and then loosely by DFT, which in a few left the potential's cell as it was.", "In our tests the cohesive energies of 22 transition metals missed by 0.4 eV per atom on average, and a compound carries its elements' errors in proportion.", "A label such as O1 counts that element's sites, in the structure's order.", "The formation energy is relative to fcc Sr (ferromagnetic in r²SCAN, unlike the real metal; the moments lower that metal by about 8 meV per Sr atom), hcp Ru, rhombohedral Sb and O₂ molecules.", "Our list of phases has no other structure of this formula, so none was compared.", "Its gap is called direct or indirect in the zone of the magnetic cell, which is twice as large as the crystal's primitive cell and folds its bands.", "The magnetic orders were compared without spin–orbit coupling, which is strong on Ru, and can change which is lowest.", "r²SCAN can choose the wrong magnetic order, or give one to a crystal that really has none."], "caution": "Some of these results are doubtful; see the notes after them.", "values": {"formation_energy_eV_per_atom": -2.138, "energy_above_hull_meV_per_atom": 73, "cohesive_energy_eV_per_atom": 5.09, "band_gap_eV": 0.58, "gap_is_direct": false, "least_direct_gap_eV": 0.68, "density_g_per_cm3": 6.46, "volume_Å3_per_atom": 12.71, "magnetic_order": "antiferromagnetic", "kind_of_order_is_decided_in_this_method": true, "net_moment_μB_per_formula_unit": 0.0, "formation_energy_with_spin_orbit_eV_per_atom": -2.135, "band_gap_with_spin_orbit_eV": 0.55, "dimensions_of_bonding": 3, "is_polar": false, "nearest_neighbours_Å": {"Sb–O": 1.98, "Ru–O": 2.05, "Sr–O": 2.49}, "neighbours": {"Sr": "10 O (8 at 2.49 to 2.77 and 2 at 3.12 to 3.16 Å) [2 more O at 3.31 to 3.33 Å]", "Ru": "6 O (2 at 2.05, 2 at 2.07 and 2 at 2.10 Å) [RuO₆ octahedron]", "Sb": "6 O (2 at 1.98, 2 at 2.00 and 2 at 2.01 Å) [SbO₆ octahedron]", "O1": "1 Sb at 1.98 Å, 1 Ru at 2.10 Å (Sb–O–Ru 157°) and 3 Sr (1 at 2.49, 1 at 2.75 and 1 at 2.77 Å)", "O2": "1 Sb at 2.01 Å, 1 Ru at 2.07 Å (Sb–O–Ru 158°) and 3 Sr (1 at 2.50 and 2 at 2.77 Å)", "O3": "1 Sb at 2.00 Å, 1 Ru at 2.05 Å (Sb–O–Ru 158°) and 4 Sr (2 at 2.49 to 2.62 and 2 at 3.12 to 3.16 Å)"}, "shortest_distances_of_other_pairs_Å": {"Sr–Sb": 3.33, "Sr–Ru": 3.33, "Sr–Sr": 3.95, "Ru–Sb": 3.97}, "lowest_mixture_of_other_formulas": [{"formula": "Sr2Sb2O7", "space_group": "Imma", "share_of_atoms": 0.55, "formation_energy_eV_per_atom": -2.335, "structure_is_from": "the Materials Project"}, {"formula": "Sr4Ru3O10", "space_group": "Cmce", "share_of_atoms": 0.425, "formation_energy_eV_per_atom": -2.18, "structure_is_from": "the Materials Project"}, {"formula": "Ru", "share_of_atoms": 0.025}], "energy_above_that_mixture_meV_per_atom": 73}, "structure": {"cell": {"a": 5.634, "b": 5.679, "c": 9.719, "beta": 125.18}, "sites": [["Sr", "4e", 0.244, 0.0293, 0.7501], ["Ru", "2a", 0, 0, 0], ["Sb", "2d", 0.5, 0, 0.5], ["O", "4e", 0.1874, 0.205, 0.4664], ["O", "4e", 0.2582, 0.7176, 0.4672], ["O", "4e", 0.3186, 0.015, 0.253]], "relaxed_in": "r²SCAN", "before_relaxation": {"source": "a calculated one from the Alexandria database", "space_group": "P2_1/c", "cell": {"a": 5.705, "b": 5.731, "c": 9.867, "beta": 125.16}, "sites": [["Sr", "4e", 0.2429, 0.0339, 0.7497], ["Ru", "2a", 0, 0, 0], ["Sb", "2d", 0.5, 0, 0.5], ["O", "4e", 0.1776, 0.2087, 0.463], ["O", "4e", 0.2517, 0.7162, 0.4612], ["O", "4e", 0.3254, 0.016, 0.2526]]}}, "notes_on_the_results": {"notes": ["Through its 10 O, Sr shares faces with 2 Sr, 2 Ru and 2 Sb, edges with 4 Sr, 2 Ru and 2 Sb, and corners with 8 Sr. Through its 6 O, Ru shares faces with 4 Sr, edges with 4 Sr, and corners with 6 Sb. Through its 6 O, Sb shares faces with 4 Sr, edges with 4 Sr, and corners with 6 Ru.", "Without a U, the gap in r²SCAN of a compound with moments on an open d shell can be several times too narrow."]}, "run_times": {"relaxation_and_ground_state": ["The learned potential PET-MAD, first guess at the structure, which DFT may not use (20 atoms): 17 s on 4 vCPUs (AMD EPYC).", "r²SCAN single point, 2 runs (20 atoms): 12 s (72 k-points, light settings) and 27 s (36 k-points, spin-polarised) on 4 vCPUs (AMD EPYC).", "r²SCAN single point, 15 runs (spin-polarised): from 9 s (20 atoms, 72 k-points, light settings) to 44 s (40 atoms, 80 k-points) on 16 vCPUs, summing to 5.2 min.", "r²SCAN relaxation (20 atoms, 72 k-points, spin-polarised, 11 steps): 48 s on 16 vCPUs (AMD EPYC).", "r²SCAN single point with band energies, 3 runs (40 atoms, spin-polarised): from 28 s (32 k-points, bands at 15 k-points) to 97 s (80 k-points, bands at 108 k-points) on 16 vCPUs (AMD EPYC), summing to 3.0 min.", "r²SCAN+SOC single point with band energies (40 atoms, 32 k-points, bands at 15 k-points): 2.1 min on 16 vCPUs (AMD EPYC).", "Together these used 3.0 vCPU-hours."]}}